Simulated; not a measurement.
{"formula": "C13H8Cu2N2O5", "space_group": "C2/c", "property": "Bader charges", "method": {"name": "r²SCAN+rVV10, with Bader's analysis of the density", "program": "our DFT code", "known_error": "In our tests on over 100 crystals, our DFT code's and VASP's mean charges of an element differed by 0.01 e in the median, and by about 0.3 e at most, in perchlorates, where our DFT code's match a calculation with all the electrons."}, "notes": ["Sites are numbered by element in the order of the structure's list, and are given only where an element's atoms differ by 0.05 e or more.", "A Bader charge is not an oxidation state: in a salt it's usually smaller, and in an alloy it also counts how the atoms share the space.", "Our own script averages the atoms' charges, and gives any maximum of the density on a bond between two like atoms of a non-metal or metalloid to those atoms.", "The remaining notes are on the crystal's structure and ground state.", "r²SCAN binds monovalent Cu in oxides too weakly against divalent Cu and the metal, by about 0.1 eV for each Cu atom in our test against measurement. So it makes Cu₂O unstable against CuO and Cu, though the real one is stable.", "r²SCAN+rVV10 puts Cu's and Ag's filled d levels too high, so such a compound's gap is typically 0.6 to 1.1 eV too narrow, and can close."], "structure": {"cell": {"a": 13.565, "b": 8.255, "c": 11.978, "beta": 95.89}, "sites": [["N", "8f", 0.1787, 0.0182, 0.4238], ["H", "8f", 0.0548, 0.4194, 0.435], ["H", "8f", 0.1543, 0.1317, 0.0558], ["H", "8f", 0.1744, 0.399, 0.848], ["H", "8f", 0.2166, 0.1735, 0.2997], ["Cu", "8f", 0.0603, 0.0459, 0.8262], ["C", "4e", 0, 0.1313, 0.25], ["C", "8f", 0.0962, 0.2493, 0.634], ["C", "8f", 0.1295, 0.4378, 0.4742], ["C", "8f", 0.1606, 0.3606, 0.575], ["C", "8f", 0.1961, 0.4636, 0.9254], ["C", "8f", 0.2089, 0.0553, 0.0215], ["C", "8f", 0.2429, 0.1137, 0.3775], ["O", "4e", 0, 0.2726, 0.25], ["O", "8f", 0.0135, 0.2077, 0.5846], ["O", "8f", 0.1318, 0.2034, 0.7304]], "relaxed_in": "r²SCAN+rVV10", "starting_structure": "a measured one from the Crystallography Open Database"}, "values": {"mean_charges_e": {"N": -1.33, "H": 0.11, "Cu": 0.82, "C": 0.49, "O": -1.23}, "charges_of_unlike_sites_e": {"C1": 0.84, "C2": 1.72, "C3": -0.02, "C4": -0.01, "C5": -0.01, "C6": 0.51, "C7": 0.54, "O1": -1.17, "O2": -1.24, "O3": -1.25}, "mean_basin_volumes_Å3": {"N": 13.0, "H": 6.3, "Cu": 12.5, "C": 9.6, "O": 17.3}}, "ground_state": {"method": "r²SCAN+rVV10", "program": "our DFT code", "energy_above_hull_meV_per_atom": 236, "magnetic_order": "none"}, "notes_on_the_results": {"notes": ["The basins leave out 6% of the cell, where the density is under 0.001 electrons per bohr³.", "The remaining notes are on the crystal's structure and ground state.", "Its volume ends 6% smaller than in the measured structure from which it began. The calculation leaves out thermal and zero-point expansion."]}, "run_times": {"this_property": ["Our DFT code, r²SCAN+rVV10 single point with Bader charges (60 atoms, 64 k-points): 41 s on 16 vCPUs (AMD EPYC)."]}}